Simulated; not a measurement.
{"formula": "MgZr2", "space_group": "R-3m", "property": "phonon-limited electrical resistivity", "method": {"name": "Harmonic phonons and their coupling to the electrons by linear response in r²SCAN, without spin–orbit coupling, and then the Boltzmann equation, whose result our own script scales to the converged plasma energy", "program": "dft", "known_error": "In our tests it gave 0.35 to 1.6 times the measured resistivities of 37 compounds, and typically 0.85 times."}, "notes": ["The mesh of phonons stands for a supercell 12 Å wide. The electrons' smearing of 0.4 eV, with which the phonons were calculated, can hide a weak charge-density wave. For the sums over the Fermi surface, the phonons and their coupling were interpolated onto a much denser mesh.", "The resistivity that is given without an axis is the inverse of the conductivity's mean over directions, the mean free path is a mean too, and the plasma energy a root mean square.", "In our tests on 20 superconductors, λ in r²SCAN was typically 1.5 times the value inferred from experiment.", "The remaining notes are on the crystal's structure and ground state.", "A real form can lie above another if it is made at high pressure or temperature. DFT can also misrank two forms, as r²SCAN puts rutile above anatase, and hcp Co above bcc."], "caution": "Some of these results are doubtful; see the notes after them.", "values": {"resistivity_300K_microohm_cm": 58, "resistivity_by_axis_300K_microohm_cm": {"a": 42, "c": 230}, "resistivity_rise_300K_percent_per_K": 0.35, "resistivity_77K_microohm_cm": 11, "resistivity_of_8nm_wire_along_best_of_three_axes_300K_microohm_cm": 56, "current_weighted_mean_free_path_300K_nm": 4.0, "drude_lifetime_300K_fs": 7.1, "electronic_thermal_conductivity_by_wiedemann_franz_300K_W_per_m_K": 13, "plasma_energy_eV": 3.5, "plasma_energy_by_axis_eV": {"a": 4.1, "c": 1.6}, "root_mean_square_fermi_speed_1e6_m_per_s": 0.5, "states_of_both_spins_at_fermi_level_per_eV_per_atom": 0.44, "electron_phonon_coupling_lambda": 0.54, "transport_electron_phonon_coupling": 0.62, "phonon_energy_below_which_half_of_the_transport_coupling_lies_meV": 10, "phonon_energy_below_which_half_of_the_resistivity_at_77K_lies_meV": 9.8}, "structure": {"cell": {"a": 3.237, "c": 23.326}, "sites": [["Mg", "3a", 0, 0, 0], ["Zr", "6c", 0, 0, 0.2193]], "relaxed_in": "r²SCAN", "starting_structure": "a calculated one from the Materials Project"}, "ground_state": {"method": "r²SCAN", "program": "dft", "energy_above_hull_meV_per_atom": 57, "magnetic_order": "none"}, "notes_on_the_results": {"notes": ["In μΩ cm, the resistivity is 1207 times the transport coupling, λ_tr, over the square of the plasma energy in eV, times 0.98 for how fully 300 K excites the phonons, and times 0.95 for the rest: the current favours the states that scatter least, and the bands change within kT of the Fermi level. The rise with temperature and the value at 77 K are by Ziman's formula, which at 77 K lay 10 to 80% above the full Boltzmann equation in our tests.", "The wire is a square one along a, the best of three directions at right angles, whose walls scatter every electron diffusely. Wires in other directions may differ: in our two tests on cubic metals, they gave up to 7% more in NiAl, and about twice as much in ReO₃.", "The mean free path isn't scaled to the converged plasma energy, and its convergence with the mesh for the Fermi surface wasn't checked. With an eighth of the points on the mesh for the Fermi surface, the resistivity comes out within 1%, and the wire's differs by 1%. The full mesh's density of states is within 3% of the converged one. The phonons' own mesh wasn't refined. The phonons were calculated directly at none of the wavevectors that would double the primitive cell, so an instability there could be missed.", "The remaining notes are on the crystal's structure and ground state.", "Another structure of this formula, one built by analogy in space group I4/mmm, lies 44 meV per atom below the crystal."]}, "run_times": {"this_property": ["r²SCAN single point (3 atoms, 144 k-points): 5 s on 4 vCPUs (AMD EPYC).", "r²SCAN relaxation (3 atoms, 675 k-points, 3 steps): 7 s on 4 vCPUs (AMD EPYC).", "r²SCAN relaxation (3 atoms, 3,267 k-points, 3 steps): 8 s on 16 vCPUs (AMD EPYC).", "r²SCAN DFPT electron–phonon coupling with its ground state, Boltzmann resistivity and Eliashberg equations (3 atoms, 675 k-points, 25-point q-mesh, 12,800-point fine k- and q-mesh): 14 min on 16 vCPUs (AMD EPYC).", "Together these used 3.8 vCPU-hours."]}}